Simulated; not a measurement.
{"formula": "Ta2Nb4Mo", "space_group": "P-1", "property": "Bader charges", "method": {"name": "r²SCAN, with Bader's analysis of the density", "program": "our DFT code", "known_error": "In our tests on over 100 crystals, our DFT code's and VASP's mean charges of an element differed by 0.01 e in the median, and by about 0.3 e at most, in perchlorates, where our DFT code's match a calculation with all the electrons."}, "notes": ["A Bader charge is not an oxidation state: in a salt it's usually smaller, and in an alloy it also counts how the atoms share the space.", "Our own script averages the atoms' charges, and gives any maximum of the density on a bond between two like atoms of a non-metal or metalloid to those atoms.", "Electrons between the atoms, as in an electride, count as an atom's unless the density has a maximum there.", "The values leave out spin–orbit coupling."], "values": {"mean_charges_e": {"Ta": -0.01, "Nb": 0.14, "Mo": -0.56}, "mean_basin_volumes_Å3": {"Ta": 18.2, "Nb": 17.1, "Mo": 18.7}}, "structure": {"cell": {"a": 2.881, "b": 7.062, "c": 7.076, "alpha": 117.52, "beta": 98.13, "gamma": 97.09}, "sites": [["Ta", "2i", 0.281, 0.7168, 0.1379], ["Nb", "2i", 0.1283, 0.8608, 0.5756], ["Nb", "2i", 0.4378, 0.5749, 0.7151], ["Mo", "1a", 0, 0, 0]], "relaxed_in": "r²SCAN", "starting_structure": "a calculated one from the Alexandria database"}, "ground_state": {"method": "r²SCAN", "program": "our DFT code", "energy_above_hull_meV_per_atom": 37, "magnetic_order": "none"}, "run_times": {"this_property": ["Our DFT code, r²SCAN single point with Bader charges (7 atoms, 833 k-points): 23 s on 16 vCPUs (AMD EPYC)."]}}